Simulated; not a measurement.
{"material": "amorphous Nb₆₂Ti₂₃Zr₁₅ oxide", "nominal_atomic_percent": {"Nb": 18.73, "O": 69.79, "Ti": 6.95, "Zr": 4.53}, "how_its_cells_were_made": "The learned potential PET-MAD-S 1.6 cooled 6 melts of about 100 atoms (starting temperature 3100 to 3600 K) at 68 to 80 K/ps, with its pressure corrected to DFT's, to 45% of their starting temperature, and then to 300 K in a few ps. VASP, in r²SCAN+rVV10 without spin, then relaxed each glass's atoms and volume at 0 K. Springs kept the hot anions from pairing. So fast a quench leaves more disorder than a real glass has, and the composition may really crystallise or unmix.", "cell": "Number 2 of 6. One cell's values scatter about the glass's.", "atoms_in_the_cell": {"Nb": 20, "O": 72, "Ti": 7, "Zr": 4}, "structure": {"method": "A learned potential's quench, last relaxed in r²SCAN+rVV10 by our DFT code.", "cubic_cell_side_angstrom": 11.216, "positions_angstrom": {"Nb": [[6.48, 11.1, 11.09], [8.76, 10.73, 4.15], [1.32, 9.01, 3.14], [3.47, 2.04, 9.63], [10.36, 4.13, 7.81], [2.33, 7.11, 0.95], [6.67, 9.28, 8.08], [5.56, 8.5, 1.57], [8.95, 0.66, 7.62], [7.5, 3.0, 0.3], [3.63, 7.07, 4.59], [2.22, 0.84, 3.57], [4.52, 2.58, 4.74], [9.73, 10.26, 1.19], [8.99, 7.41, 6.1], [10.74, 5.6, 3.51], [10.39, 2.58, 2.38], [10.14, 6.72, 0.27], [5.19, 4.8, 2.29], [1.8, 9.83, 6.33]], "O": [[2.58, 6.85, 10.24], [0.69, 5.66, 7.92], [0.64, 4.27, 2.68], [0.36, 5.69, 5.13], [6.75, 9.06, 0.27], [0.46, 2.74, 0.8], [3.26, 5.38, 1.62], [4.76, 8.21, 5.31], [2.69, 1.37, 1.57], [4.57, 1.1, 10.78], [5.82, 6.66, 1.86], [3.15, 7.77, 2.77], [7.69, 4.11, 9.88], [8.35, 11.05, 0.14], [7.55, 7.53, 7.67], [8.89, 2.94, 7.83], [8.39, 9.78, 2.52], [6.52, 1.56, 1.23], [2.58, 1.54, 5.41], [1.83, 8.31, 7.44], [11.14, 3.76, 9.49], [9.49, 0.89, 2.82], [2.6, 10.32, 2.72], [9.52, 0.41, 5.88], [6.09, 10.57, 9.37], [0.96, 11.19, 7.28], [7.09, 1.72, 10.05], [3.49, 10.33, 5.97], [9.59, 3.82, 3.44], [3.48, 1.08, 8.09], [5.1, 3.05, 8.96], [2.97, 2.94, 3.51], [3.81, 5.76, 8.64], [2.67, 3.53, 8.18], [10.98, 0.24, 0.41], [2.67, 3.63, 10.72], [2.85, 6.15, 6.06], [9.98, 8.61, 0.3], [7.16, 1.29, 7.52], [4.93, 8.43, 8.54], [4.31, 3.89, 6.06], [9.25, 2.67, 0.71], [0.62, 1.65, 3.28], [6.85, 4.37, 1.34], [0.69, 5.96, 0.1], [8.63, 9.06, 5.22], [1.76, 8.16, 4.9], [10.84, 9.67, 2.78], [5.08, 10.64, 1.16], [5.76, 3.43, 3.61], [10.11, 1.09, 9.08], [9.05, 6.3, 10.07], [6.49, 4.65, 7.72], [7.12, 0.1, 4.35], [9.49, 6.0, 1.77], [9.14, 6.37, 4.59], [4.65, 5.66, 3.93], [6.18, 6.46, 9.84], [1.53, 1.48, 9.63], [4.38, 0.77, 3.44], [1.45, 8.69, 1.06], [4.11, 7.99, 0.3], [6.29, 9.97, 6.52], [8.46, 10.14, 8.17], [0.62, 6.98, 2.7], [4.47, 3.22, 1.35], [9.14, 5.61, 7.43], [10.68, 7.82, 6.51], [1.11, 10.55, 4.6], [5.28, 1.24, 5.67], [5.67, 9.28, 3.23], [0.18, 3.09, 6.69]], "Ti": [[7.58, 5.84, 8.88], [4.56, 1.24, 1.59], [11.19, 1.69, 10.47], [7.01, 2.83, 8.5], [4.48, 7.21, 9.72], [4.57, 4.38, 7.75], [1.2, 6.78, 6.53]], "Zr": [[1.74, 1.82, 7.18], [5.24, 10.45, 4.85], [2.28, 3.47, 1.61], [1.84, 5.03, 9.51]]}}, "density": {"method": "The volume that VASP's r²SCAN+rVV10 gave after the learned potential's quench.", "known_error": "It was 4% from the measured density (root mean square) in 45 oxide glasses and dense films.", "g_per_cm3": 4.37}, "thermal_conductivity": {"method": "Calculated by the harmonic theory of Allen and Feldman, in r²SCAN+rVV10 without spin, by our plane-wave PAW DFT code. That relaxed the cell's atoms again at its volume, to 0.003 eV/Å, and found its force constants by perturbation theory, at 500 eV and Γ. They were interpolated to 4×4×4 wavevectors, with the long-ranged forces of the Born charges. A mode's diffusivity sums its couplings to the others by the heat flux, and we gave that sum's delta function a Gaussian's standard deviation of 1.1 meV, which is four spacings of the lower half of the modes. The modes have Bose–Einstein statistics, and the structure is frozen at every temperature. Anharmonicity, the long free paths of sound waves, any electrons' heat and a film's interfaces are left out.", "known_error": "It usually reads low, and it failed its check on films. For about 55 bulk oxide glasses at room temperature, it gave a median 0.8 of the measured value, and 0.65 to 1.1 for eight in ten. About a quarter of those were measured as diffusivities, which we multiplied by our own heat capacities. For 19 oxide and nitride films the median was 0.8 too, but that range was 0.5 to 1.6, and it predicted the changes between one laboratory's films no better than assuming none. In–Zn and In–Ga–Zn oxides read 0.45 to 0.75, and no oxide of Hf or Zr could be checked. Other temperatures are nearly unchecked, and the cold values can be much lower still, as Si₃N₄'s was at 100 K.", "at_300_k_w_per_m_k": 0.829, "along_x_y_and_z_at_300_k_w_per_m_k": [0.78, 0.954, 0.751], "by_temperature_w_per_m_k": {"100 K": 0.41, "150 K": 0.57, "200 K": 0.684, "250 K": 0.767, "300 K": 0.829, "400 K": 0.909, "500 K": 0.955, "600 K": 0.984}}, "dielectric_response": {"method": "Perturbation theory in r²SCAN+rVV10 by our DFT code, on a shifted 2×2×2 mesh, with the ions' part from the harmonic modes at Γ. One soft mode can dominate that part in a cell.", "known_error": "These weren't themselves checked against measurements. In 356 oxide cells both constants were a median 2% above those of a method in VASP, whose static constant erred by about 25% against measured oxides. That one was 1.6 to 1.8 times too high for five of nine films with much La or Zr, and only 0.4 to 0.6 of the four highest measured constants, those of Nb₂O₅, SrTa₂O₆, LaLuO₃ and a bismuth borate.", "electronic_dielectric_constant": 4.72, "static_dielectric_constant": 26.1, "mean_born_charges_e": {"Nb": 6.02, "O": -2.52, "Ti": 5.45, "Zr": 5.74}}, "run_times": ["r²SCAN+rVV10 relaxation, perturbation theory with a field and Allen–Feldman sums in our DFT code (103 atoms): 685 s on 16 vCPUs (AMD EPYC)."]}